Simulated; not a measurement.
{"formula": "Nb14MoIr", "space_group": "P4/mmm", "property": "plasma frequency and Fermi velocity", "method": {"name": "r²SCAN", "program": "The DFT code and BoltzTraP2 26.3.1", "known_error": "In our tests on 28 metals, its plasma frequencies missed the measured ones by 13% in the median and were mostly too high, most of all in the magnets Fe and FeSn, at 1.7 and 2.6 times the measured."}, "notes": ["BoltzTraP2 interpolated the bands from 80 irreducible k-points. The sums over the Fermi surface are at 300 K, without spin–orbit coupling. The plasma frequency is Drude's, unscreened. All electrons are taken to have one mean free path λ, which isn't calculated. Correlations that make electrons heavier are left out."], "values": {"plasma_frequency_eV": 6.59, "rms_fermi_velocity_1e5_m_per_s": 5.54, "resistivity_times_mean_free_path_1e-16_ohm_m2": 6.87, "lowest_plasma_frequency_eV": 6.48, "highest_plasma_frequency_eV": 6.64, "resistivity_times_mean_free_path_along_best_axis_1e-16_ohm_m2": 6.72, "resistivity_times_mean_free_path_along_worst_axis_1e-16_ohm_m2": 7.2}, "structure": {"cell": {"a": 6.527, "c": 6.567}, "sites": [["Nb", "1a", 0, 0, 0], ["Nb", "1c", 0.5, 0.5, 0], ["Nb", "2e", 0, 0.5, 0.5], ["Nb", "2f", 0, 0.5, 0], ["Nb", "8r", 0.2496, 0.2496, 0.2545], ["Mo", "1b", 0, 0, 0.5], ["Ir", "1d", 0.5, 0.5, 0.5]], "relaxed_in": "r²SCAN", "starting_structure": "a calculated one from the Alexandria database"}, "ground_state": {"method": "r²SCAN", "program": "dft", "energy_above_hull_meV_per_atom": 3, "magnetic_order": "none"}, "notes_on_the_results": {"notes": ["The plasma frequency is 6.64 eV in the ab plane and 6.48 along c, with a root mean square of 6.59. On their own k-mesh, these sums have 0.95 states per eV and atom at the Fermi level.", "The resistivity times λ is 6.72 × 10⁻¹⁶ Ω m² in the ab plane and 7.20 along c, with a harmonic mean of 6.87."]}, "run_times": {"this_property": ["r²SCAN single point with band energies, 3 runs (16 atoms, 150 k-points): from 9 s (bands at 36 k-points) to 30 s (bands at 320 k-points) on 16 vCPUs (AMD EPYC), summing to 52 s.", "BoltzTraP2, band interpolation and Boltzmann transport, 2 runs (16 atoms, 16 bands): 6 s (36 irreducible k-points) and 6 s (80 irreducible k-points) on 4 vCPUs (AMD EPYC).", "Together these used 15 vCPU-minutes."]}}